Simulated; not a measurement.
{"formula": "Ba4Au", "space_group": "I4_1/amd", "property": "orbital make-up of the electronic states", "method": {"name": "r²SCAN, with Löwdin's projections of the states", "program": "our DFT code", "known_error": "In our tests on 61 crystals, our DFT code and VASP agreed within 0.05 eV on a centre and 1 point on a share nine times in ten, but another choice of orbitals often changes a share by 10 to 60% of itself, and typically moves a centre by 0.1 eV, or by 0.3 for an early metal's d and 0.7 for a metal's p."}, "notes": ["Our DFT code projects the states on free atoms' orbitals, made orthogonal by Löwdin's method, and our own script averages over energy, so counts and shares are approximate.", "The values leave out spin–orbit coupling.", "The remaining notes are on the crystal's structure and ground state.", "r²SCAN can give a metal moments that are too large, or that the real one lacks, and can choose the wrong order."], "caution": "Some of these results are doubtful; see the notes after them.", "structure": {"origin_choice": 2, "cell": {"a": 10.43, "c": 9.831}, "sites": [["Ba", "16h", 0, 0.048, 0.2054], ["Au", "4a", 0, 0.75, 0.125]], "relaxed_in": "r²SCAN", "starting_structure": "a calculated one, made by putting other elements into a structure from the Materials Project or the Crystallography Open Database and relaxing it with the learned potential PET-OMat"}, "values": {"filled_shells": null, "shares_at_the_fermi_level_percent": null}, "ground_state": {"method": "r²SCAN", "program": "our DFT code", "energy_above_hull_meV_per_atom": 19, "magnetic_order": "ferromagnetic"}, "notes_on_the_results": {"notes": ["A run for this analysis departs from the ground state's: a moment differs by 0.49 μB. So one of the two isn't converged, or they are in different states. For that reason its figures, which follow, don't count as the crystal's values. Filled states per atom, of the shells that this analysis covers, with their centre, and in brackets their mean energies around the 10% and the 90% mark: Ba 5p, 6.0 electrons at −14.73 eV (−14.94 to −14.57); Au 5d, 9.8 electrons at −4.76 eV (−4.91 to −4.65). Energies are from the Fermi level, and states are counted down to −12 eV, or −17 for Ba 5p. A shell may have gaps between its marks, and a little weight in a distant band can pull either one far out.", "A run for this analysis departs from the ground state's: a moment differs by 0.49 μB. So one of the two isn't converged, or they are in different states. For that reason its figures, which follow, don't count as the crystal's values. States at the Fermi level, per eV and per atom of each element: Ba 5d 1.194 and Au 5d 0.020. So the states there are 84% Ba 5d and 16% in other orbitals. The d shell of Ba is wide enough to take in part of its neighbours' states, so its share can be too high. All the states, of both spins, per eV and atom: 1.143 at the Fermi level. Below it they average 0.956 over 0.3 eV and 0.799 over 1.5 eV, and above it 1.636 and 1.667. Within 1.5 eV of the Fermi level, and averaged over about 0.1 eV, that density is highest (2.11) at +0.50 eV. It is lowest (0.27) at −1.45 eV.", "The remaining notes are on the crystal's structure and ground state.", "Another structure of this formula, one from our own calculations in space group I4/mmm, lies 14 meV per atom below the crystal."]}, "run_times": {"this_property": ["Our DFT code, r²SCAN single point with density of states, 8 runs (10 atoms, 9×9×9 k-mesh for the density of states, spin-polarised): from 4.1 min (5×5×5 k-mesh) to 12 min (8×8×8 k-mesh) on 16 vCPUs (AMD EPYC), summing to 60 min.", "Of these, the runs added for the analysis of the shells (methods run: r²SCAN) used 7.6 vCPU-hours.", "Of these, the runs added for the analysis of the Fermi level (methods run: r²SCAN) used 8.5 vCPU-hours.", "A calculation may also rest on runs that weren't added for it."]}}